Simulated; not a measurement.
{"formula": "AsS", "space_group": "Pbcn", "property": "point defect", "of": {"defect": "Br on S's site", "site": ["S", "8d", 0.1339, 0.1153, 0.4487]}, "method": {"name": "r²SCAN+rVV10 supercell at one k-point, searched from several starting structures in PBEsol, corrected for its size, and set against HSE06's band edges", "program": "VASP 6.6.1, with our DFT code for the band edges and the permittivity, and pydefect 0.10.1 for the correction"}, "notes": ["Charges from +1 to −1 were calculated, in a supercell of 128 atoms whose images lie 12.8 Å apart. There, at one mean-value k-point, away from Γ, VASP relaxed 13 defect structures with PBEsol, and then, with r²SCAN+rVV10, the best at each charge that the defect held. A relaxation stops, often at its first step in the second functional, once it is predicted to gain under 4 meV more in the first or 8 meV in the second, and that gain is counted. One that runs out of steps may have up to 50 meV left. The size correction (after Kumagai and Oba) uses a static permittivity of 8.9 to 16.7 by axis. Of three sites it is on the one that is lowest at a charge of +1, by 0.05 and 0.13 eV in PBEsol. Its other charges were started only there, and on another site its levels may differ. Of the four sites that S has, only three were calculated.", "Br₂ is taken as no richer than at 1000 K and 1 bar, and all else is at 0 K."], "caution": "Some of these results are doubtful; see the notes after them.", "structure": {"cell": {"a": 7.481, "b": 10.343, "c": 18.463}, "sites": [["As", "8d", 0.1215, 0.1419, 0.202], ["As", "8d", 0.1283, 0.3723, 0.7936], ["As", "8d", 0.13, 0.0904, 0.9069], ["As", "8d", 0.1363, 0.393, 0.0338], ["S", "8d", 0.1124, 0.3903, 0.5431], ["S", "8d", 0.1161, 0.0672, 0.666], ["S", "8d", 0.1339, 0.1153, 0.4487], ["S", "8d", 0.1354, 0.4175, 0.3257]], "relaxed_in": "r²SCAN+rVV10", "starting_structure": "a calculated one from the Open Quantum Materials Database"}, "values": {"host_band_gap_eV": 1.21, "stable_charges": [1, 0, -1], "transition_levels": [{"charges": "+1/0", "above_valence_band_eV": 0.92, "below_conduction_band_eV": 0.29}, {"charges": "0/-1", "above_valence_band_eV": 1.2, "below_conduction_band_eV": 0.01}], "formation_energy_with_fermi_level_at_valence_band_top_eV": {"+1": 0.52, "0": 1.44, "-1": 2.64}, "formation_energy_with_fermi_level_in_mid_gap_eV": 1.12, "growth_for_these_energies": {"favours_the_defect": "most", "chemical_potentials_from_elements_at_0_K_eV": {"Br": -1.08, "S": -0.3}, "in_equilibrium_with": ["the phases into which the crystal would decompose, in its place", "elemental As", "Br₂ gas at 1000 K and 1 bar", "solid As₈S₉ from the Materials Project"]}, "unpaired_electrons": {"+1": 0, "0": 1, "-1": 0}, "capture_of_a_carrier": {"charge_before": 0, "captures": "hole", "zero_phonon_line_eV": 0.92, "relaxation_energy_eV": 0.46, "mean_phonon_energy_meV": 13, "huang_rhys_factor": 34.5, "classical_barrier_to_nonradiative_capture_eV": 0.11, "emission_peak_if_radiative_eV": 0.46, "emission_width_at_300_K_eV": 0.37}}, "ground_state": {"method": "r²SCAN+rVV10", "program": "our DFT code", "energy_above_hull_meV_per_atom": 24, "magnetic_order": "none"}, "notes_on_the_results": {"notes": ["Aligned by the mean electrostatic potential, HSE06's valence-band top lies 0.18 eV below r²SCAN+rVV10's, and its conduction-band bottom 0.29 eV above r²SCAN+rVV10's, whose gap is 0.74 eV with the supercell's settings. Unless it is said below, a deep level stays put while those edges move, so its depth changes by that edge's shift.", "At a charge of +1, it has 1 As at 2.48 Å, where S had 2 As at 2.26 to 2.33 Å (of which 1 As is now 3.10 Å away), and one As atom has moved 0.7 Å away from the defect's site. At a charge of 0, with one unpaired electron and 53% of the atoms' spin on one As, it has 3 As at 2.63 to 3.19 Å and 1 S at 3.16 Å, where S had 3 As at 2.26 to 3.33 Å and 1 S at 3.34 Å, and lies 0.3 Å off the site. At a charge of −1, it has 2 As at 2.54 to 3.05 Å and 1 S at 3.08 Å, where S had 2 As at 2.26 to 2.33 Å, and lies 0.5 Å off the site.", "These energies put the crystal 13 meV per atom above its competing phases of other formulas, which is within the functional's error, so it is taken as level with them, which narrows the chemical potentials' range or fixes them.", "At a charge of 0 the defect can capture a hole from the valence-band top, which frees 0.92 eV. The atoms then move, by 6.4 amu^½ Å in mass-weighted distance, and give 0.46 eV to phonons, so the emission peaks at 0.46 eV. Of that relaxation, 0.03 eV is the correction for the cell's size, mostly for the ions' polarisation beyond it. The motion and its forces are only those within the cell. By the forces that set off that motion, the phonons' mean energy is 13 meV, and so the Huang–Rhys factor is 35. That makes the band 0.19 eV wide at half its height in the cold, and 0.37 eV at 300 K. The two states' parabolas cross 0.11 eV up, which is the classical barrier to capture without light. Any error in HSE06's gap passes into these energies. Stiff modes rule the phonons' mean energy, so the Huang–Rhys factor is a lower bound. In our tests in GaN, this method's emission peaks were 0.15 to 0.9 eV too low.", "The level (0/−1) lies inside r²SCAN's own conduction band, and would leave the gap if it moved with that edge to HSE06's. The level (0/−1) lies so near the conduction-band bottom that the charge −1 may not be stable. Only the nearest neighbours are listed, so longer bonds may be left out.", "The remaining notes are on the crystal's structure and ground state.", "The crystal lies 24 meV per atom above another structure of this formula, a measured one (COD 4102905) in space group P2_1/c, made of separate As₄S₄ molecules.", "At its size, the gap in r²SCAN+rVV10 is typically 20 to 40% too narrow, by our tests, and can be under half the real one."], "on_the_method": {"known_error": "Twenty donors' levels were 0.15 eV from measured ones on average, but the seven deeper than 0.1 eV were 0.4 off and the worst 1.4; formation energies were 0.5 eV off for Schottky and Frenkel pairs, nearly all in halides, and a like calculation of neutral oxygen vacancies was 0.8 eV off."}}, "run_times": {"this_property": ["Our DFT code, r²SCAN single point, 2 runs (64 atoms): 16 s (8 k-points) and 33 s (30 k-points) on 16 vCPUs (AMD EPYC).", "Our DFT code, r²SCAN single point with band energies, 5 runs (64 atoms): from 25 s (24 k-points, bands at 4 k-points) to 57 s (24 k-points, bands at 36 k-points) on 16 vCPUs (AMD EPYC), summing to 2.8 min.", "Our DFT code, HSE06 single point with band energies (64 atoms, 4 k-points, bands at 1 k-point): 9.2 min on 32 vCPUs (AMD EPYC).", "Our DFT code, r²SCAN DFPT Γ-point phonons, permittivity and Born charges with their ground state (64 atoms, 30 k-points, further k-points of its own for the field's response): 17 min on 16 vCPUs (AMD EPYC).", "pydefect, finite-size charge corrections, 14 runs: 2 to 3 s each on 4 vCPUs (AMD EPYC), summing to 40 s.", "Its runs, timed or not, include those on the perfect crystal, and any on an element, but not those behind its hull of competing phases."]}}